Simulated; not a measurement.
{"formula": "Ba2CoPaO6", "space_group": "Fm-3m", "property": "spin–orbit splittings at the band edges", "method": {"name": "r²SCAN with spin–orbit coupling", "program": "dft", "known_error": "In our tests on 11 semiconductors with no atom heavier than tellurium, r²SCAN's split-off energies were typically 5% under the measured ones (in Carrier and Wei, arXiv:cond-mat/0403409), while its gaps are usually too narrow, and its spin splittings have had only one test against measurement (Sakano et al., arXiv:1205.3005)."}, "notes": ["The bands, and so the gap, were made self-consistent with spin–orbit coupling, with no atom moved.", "The crystal has an inversion, which with time reversal keeps every level twofold, so no band's spins are split.", "The remaining notes are on the crystal's structure and ground state.", "Few compounds of Pa have been made, so a missing competing phase is likelier than usual.", "In a compound of low-spin Fe, Co or Ni without moments, the gap in r²SCAN+U can be too wide as well as too narrow."], "values": {"r²SCAN_gap_without_the_coupling_eV": 2.06, "r²SCAN_gap_with_the_coupling_eV": 2.03, "valence_top_at": "X", "conduction_bottom_at": "X", "valence_spin_splitting_meV": 0, "valence_spin_splitting_coefficient_α_eV_Å": 0, "conduction_spin_splitting_meV": 0, "conduction_spin_splitting_coefficient_α_eV_Å": 0}, "structure": {"cell": {"a": 8.245}, "sites": [["Ba", "8c", 0.25, 0.25, 0.25], ["Co", "4a", 0, 0, 0], ["Pa", "4b", 0.5, 0.5, 0.5], ["O", "24e", 0.2375, 0, 0]], "relaxed_in": "r²SCAN+U (U = 2.3 eV on Co)", "starting_structure": "a calculated one from the Alexandria database"}, "ground_state": {"method": "r²SCAN+U", "program": "dft", "energy_above_hull_meV_per_atom": 0, "magnetic_order": "none"}, "notes_on_the_results": {"notes": ["Without the coupling, neither edge is a threefold level that lies clear of the other bands, so no split-off energy is given."]}, "run_times": {"this_property": ["r²SCAN single point, 2 runs (10 atoms): 7 s (4×4×4 k-mesh) and 9 s (7×7×7 k-mesh) on 4 vCPUs (Intel Xeon).", "r²SCAN single point with band energies, 2 runs (10 atoms, 4×4×4 k-mesh): 7 s (bands at 11 k-points) and 10 s (bands at 33 k-points) on 4 vCPUs (Intel Xeon).", "r²SCAN+SOC single point with band energies (10 atoms, 4×4×4 k-mesh, with a search for the band edges over many further k-points): 8 s on 16 vCPUs (Intel Xeon).", "Together these used 4.3 vCPU-minutes."]}}